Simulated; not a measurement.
{"formula": "LiNb3O8", "space_group": "Cm", "property": "phonon spectrum", "method": {"name": "harmonic phonons by finite displacements in r²SCAN", "program": "The DFT code for the forces and phonopy 4.13 for the interpolation, with our own scripts for the force constants and sums", "known_error": "In our tests of r²SCAN on insulators without moments, the highest optical frequency at Γ, without any longitudinal shift, was typically 1.3% from the measured one (91 crystals) and the entropy at 298 K 1.2% (62), with nine in ten within about 6 and 4%, but one soft polar mode was 30% too low."}, "notes": ["The force constants are from frozen waves at 6 distinct wavevectors, on a superlattice that is at least 7 Å across.", "The LO–TO splitting is from Born charges and ε∞ found by perturbation theory with r²SCAN.", "The optical frequencies at Γ are without the shift of the longitudinal modes.", "The sums over the modes are given whether or not the crystal survives to each temperature, and leave out anharmonicity and thermal expansion.", "An instability between the calculated wavevectors could be missed, as could a weak one to a uniform strain.", "The Debye temperature is that of a Debye spectrum with the same mean frequency, and can lie far from the usual one, which rests on the sound waves.", "The dispersion's lines are in the reciprocal axes of the conventional cell, and run from Γ up to the wave that doubles the primitive cell. A point with * is interpolated, which is least sure for the lowest branches, and can make a real mode imaginary. At ζ = 0 the longitudinal modes have their shift for that direction. On a superlattice under 10 Å across, a low mode with * can be off by half or more, as one was in our test of HfVGe. Here the interpolation may well make the lowest modes too soft.", "Wavevectors q are in the reciprocal axes of the conventional cell.", "The remaining notes are on the crystal's structure and ground state.", "The gap in r²SCAN is typically 20 to 30% too narrow, by our tests."], "caution": "Some of these results are doubtful; see the notes after them.", "structure": {"cell": {"a": 12.977, "b": 3.835, "c": 6.747, "beta": 107.84}, "sites": [["Li", "2a", 0, 0, 0], ["Nb", "2a", 0.0806, 0, 0.5609], ["Nb", "2a", 0.2819, 0, 0.0128], ["Nb", "2a", 0.3826, 0, 0.6104], ["O", "2a", 0.0473, 0, 0.2917], ["O", "2a", 0.1336, 0, 0.9101], ["O", "2a", 0.2365, 0, 0.6327], ["O", "2a", 0.3168, 0, 0.3038], ["O", "2a", 0.4239, 0, 0.9029], ["O", "2a", 0.5433, 0, 0.5917], ["O", "2a", 0.8038, 0, 0.9876], ["O", "2a", 0.9201, 0, 0.6017]], "relaxed_in": "r²SCAN", "starting_structure": "a calculated one from the Alexandria database"}, "values": {"has_imaginary_modes": false, "highest_frequency_cm-1": 1011, "optical_frequencies_at_gamma_cm-1": [72, 96, 134, 144, 152, 160, 182, 201, 205, 223, 228, 232, 267, 269, 283, 305, 313, 332, 352, 371, 378, 423, 452, 473, 496, 502, 507, 606, 665, 689, 782, 858, 963], "highest_longitudinal_frequency_at_gamma_cm-1": 1011, "frequencies_at_zone_boundary_cm-1": {"q = (0, 0, 1/2)": [42, 44, 77, 102, 127, 134, 141, 156, 168, 180, 199, 211, 229, 238, 247, 250, 255, 282, 300, 324, 346, 358, 381, 426, 439, 450, 482, 498, 502, 506, 656, 665, 752, 812, 890, 1009], "q = (1, 0, 0)": [59, 68, 68, 94, 119, 129, 157, 165, 170, 194, 205, 214, 218, 225, 263, 265, 268, 284, 302, 308, 325, 332, 362, 425, 466, 479, 483, 494, 498, 559, 641, 665, 686, 844, 912, 972], "q = (1, 0, 1/2)": [65, 68, 75, 100, 129, 138, 162, 168, 170, 200, 211, 218, 232, 244, 245, 255, 258, 287, 292, 305, 319, 356, 381, 426, 464, 478, 487, 492, 495, 541, 634, 665, 723, 839, 901, 993], "q = (1/2, 1/2, 0)": [66, 86, 100, 111, 131, 141, 151, 170, 185, 223, 226, 245, 262, 284, 287, 301, 312, 322, 348, 363, 367, 381, 393, 412, 416, 431, 473, 484, 568, 628, 643, 695, 794, 874, 902, 960], "q = (1/2, 1/2, 1/2)": [76, 106, 112, 127, 134, 143, 169, 175, 190, 191, 223, 230, 256, 272, 280, 308, 326, 346, 353, 366, 375, 383, 392, 406, 418, 430, 471, 478, 553, 634, 651, 690, 790, 870, 916, 970]}, "dispersion_cm-1": {"(ζ, 0, 0)": {"ζ = 0": [0, 0, 0, 72, 100, 135, 149, 156, 160, 183, 201, 205, 223, 229, 255, 269, 273, 285, 313, 319, 332, 352, 371, 423, 452, 473, 496, 499, 502, 541, 636, 665, 689, 842, 923, 963], "ζ = 1/2*": [35, 40, 73, 77, 117, 131, 150, 164, 165, 182, 198, 205, 224, 227, 260, 268, 275, 285, 311, 311, 322, 345, 367, 424, 458, 476, 490, 495, 501, 551, 639, 665, 688, 843, 917, 968], "ζ = 1": [59, 68, 68, 94, 119, 129, 157, 165, 170, 194, 205, 214, 218, 225, 263, 265, 268, 284, 302, 308, 325, 332, 362, 425, 466, 479, 483, 494, 498, 559, 641, 665, 686, 844, 912, 972]}, "(0, ζ, 0)": {"ζ = 0": [0, 0, 0, 72, 96, 136, 144, 152, 167, 182, 201, 221, 228, 232, 263, 267, 283, 305, 308, 332, 351, 352, 371, 378, 423, 452, 473, 496, 507, 606, 665, 689, 782, 852, 858, 963], "ζ = 1/2*": [68, 84, 98, 110, 131, 144, 154, 175, 185, 219, 231, 242, 261, 281, 288, 302, 312, 320, 350, 357, 374, 380, 390, 414, 416, 431, 473, 484, 568, 627, 644, 695, 793, 874, 902, 960], "ζ = 1": [59, 68, 68, 94, 119, 129, 157, 165, 170, 194, 205, 214, 218, 225, 263, 265, 268, 284, 302, 308, 325, 332, 362, 425, 466, 479, 483, 494, 498, 559, 641, 665, 686, 844, 912, 972]}, "(0, 0, ζ)": {"ζ = 0": [0, 0, 0, 72, 97, 135, 144, 155, 160, 188, 201, 205, 223, 229, 257, 267, 269, 289, 313, 330, 352, 354, 378, 418, 427, 453, 473, 497, 502, 511, 665, 681, 769, 808, 885, 1011], "ζ = 1/4*": [30, 32, 74, 74, 105, 134, 143, 160, 163, 184, 200, 212, 222, 231, 250, 261, 265, 286, 305, 327, 347, 358, 379, 421, 432, 451, 478, 499, 501, 510, 665, 669, 758, 811, 888, 1010], "ζ = 1/2": [42, 44, 77, 102, 127, 134, 141, 156, 168, 180, 199, 211, 229, 238, 247, 250, 255, 282, 300, 324, 346, 358, 381, 426, 439, 450, 482, 498, 502, 506, 656, 665, 752, 812, 890, 1009]}}, "density_of_states": {"bin_width_cm-1": 100, "percent_of_modes": [6, 20, 20, 17, 13, 4, 7, 3, 4, 4, 0]}, "mean_frequency_cm-1": 372, "mean_frequency_by_element_cm-1": {"Li": 321, "Nb": 252, "O": 424}, "debye_temperature_of_the_mean_frequency_K": 714, "widest_gap_cm-1": 35, "branch_groups": [{"branches": 33, "range_cm-1": [0, 795], "kinetic_energy_percent": {"O": 64, "Nb": 27}}, {"branches": 2, "range_cm-1": [804, 925], "kinetic_energy_percent": {"O": 94}}, {"branches": 1, "range_cm-1": [960, 1011], "kinetic_energy_percent": {"O": 89, "Nb": 10}}], "zero_point_energy_meV_per_atom": 69.2, "vibrational_free_energy_meV_per_atom": {"50 K": 69, "100 K": 68, "200 K": 58, "298 K": 42, "600 K": -44, "1000 K": -213}, "vibrational_entropy_J_per_K_mol_atoms": {"50 K": 1.3, "100 K": 4.8, "200 K": 12.7, "298 K": 19.5, "600 K": 34.2, "1000 K": 46.3}, "isochoric_heat_capacity_J_per_K_mol_atoms": {"50 K": 2.7, "100 K": 7.9, "200 K": 15.1, "298 K": 18.8, "600 K": 22.9, "1000 K": 24.1}, "isochoric_specific_heat_at_298_K_J_per_g_K": 0.545, "mean_on_site_force_constant_N_per_m": {"Li": 50, "Nb": 517, "O": 227}, "rms_displacement_along_one_axis_at_298_K_Å": null, "rms_displacement_along_one_axis_at_0_K_Å": null, "rms_displacement_by_axis_at_298_K_Å": null}, "ground_state": {"method": "r²SCAN", "program": "dft", "energy_above_hull_meV_per_atom": 63, "magnetic_order": "none"}, "notes_on_the_results": {"notes": ["No mode is imaginary at the wavevectors that were calculated. Between them the interpolation dips to 31i cm⁻¹ in a few modes, which is probably its own error. Calculated directly at q = (1/8, 1/8, −1/4), where it gave 30i, the lowest mode is 49 cm⁻¹.", "The zone's boundary is listed only where a wave doubles the cell. The softest mode there has 77% of its kinetic energy on Nb and 22% on O, and moves the atoms mostly along b.", "The displacements are unsettled and may be far off, and the sums at 50 to 200 K are less sure than the rest, since they rest on the longest waves, which the interpolation makes too soft.", "The remaining notes are on the crystal's structure and ground state.", "The crystal lies 63 meV per atom above another structure of this formula, a measured one (COD 9015591) in space group P2_1/c."]}, "run_times": {"this_property": ["r²SCAN single point, 50 runs (12 atoms, 128 k-points): 13 to 22 s each on 4 vCPUs (AMD EPYC), summing to 15 min.", "r²SCAN single point, 180 runs: from 7 s (24 atoms, 64 k-points) to 58 s (96 atoms, 16 k-points) on 16 vCPUs (AMD EPYC), summing to 59 min.", "r²SCAN DFPT permittivity and Born charges with their ground state (12 atoms, 108 k-points, further k-points of its own for the field's response): 13 s on 16 vCPUs (AMD EPYC).", "phonopy, phonon spectrum and thermal properties from given force constants (12 atoms): 10 s on 4 vCPUs (Intel Xeon).", "phonopy, phonon density of states from given force constants (12 atoms): 5 s on 4 vCPUs (Intel Xeon).", "phonopy, phonon dispersion from given force constants (12 atoms): 3 s on 4 vCPUs (Intel Xeon).", "Together these used 17 vCPU-hours."]}}